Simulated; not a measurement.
{"formula": "Ba2CaCu4O8", "space_group": "Cmmm", "property": "magnetic moments under pressure", "method": {"name": "r²SCAN, from cells of slightly less and more volume with the shape and atoms relaxed, at 0 K", "program": "dft", "known_error": "In our tests of r²SCAN on three strongly magnetic metals, the net moment's fall with pressure was within 12% of the measured one in two of them, but three times too small in YFe₂, and in 29 crystals whose d ln m/d ln V was 1 or more, another meta-GGA found no magnetic order in half, and typically differed by a factor of two in the rest."}, "notes": ["The remaining notes are on the crystal's structure and ground state.", "Without a U, r²SCAN can turn an insulating oxide or halide with moments into a metal.", "r²SCAN can give a metal moments that are too large, or that the real one lacks, and can choose the wrong order."], "caution": "The crystal's structure or ground state is in some doubt; see the notes after the results.", "structure": {"cell": {"a": 3.805, "b": 27.518, "c": 3.835}, "sites": [["Ba", "4i", 0, 0.1325, 0], ["Ca", "2a", 0, 0, 0], ["Cu", "4j", 0, 0.2874, 0.5], ["Cu", "4j", 0, 0.4386, 0.5], ["O", "4i", 0, 0.4439, 0], ["O", "4j", 0, 0.0554, 0.5], ["O", "4j", 0, 0.2195, 0.5], ["O", "4j", 0, 0.353, 0.5]], "relaxed_in": "r²SCAN", "starting_structure": "a calculated one, made by putting other elements into a structure from the Materials Project or the Crystallography Open Database and relaxing it with the learned potential PET-OMat"}, "values": {"log_moment_slope_with_log_volume": null, "hydrostatic_bulk_modulus_GPa": 98.4}, "ground_state": {"method": "r²SCAN", "program": "dft", "energy_above_hull_meV_per_atom": 30, "magnetic_order": "antiferromagnetic", "kind_of_order_is_decided_in_this_method": false}, "notes_on_the_results": {"notes": ["With 2% less and more volume (steps of 0.02 in ln V), and the shape and atoms relaxed, in the same magnetic order, the pressure changes by +2.11 and −1.82 GPa, which is a bulk modulus of 98.4 GPa. Each 1% of volume changes a by 0.05%, b by 0.63% and c by 0.32%.", "The moments are too weak for a slope, at 0.022 μB per atom. From the squeezed cell to the stretched one, the integral of the spin density's size is 0.021, 0.022 and 0.022 μB per atom.", "The remaining notes are on the crystal's structure and ground state.", "The magnetic order is undecided, since the lowest states are too close to rank with confidence."]}, "run_times": {"this_property": ["r²SCAN relaxation in a fixed cell, 8 runs (15 atoms, 585 k-points, spin-polarised): from 61 s (1 step) to 3.8 min (5 steps) on 16 vCPUs (Intel Xeon), summing to 18 min."]}}